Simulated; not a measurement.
{"formula": "GdOs2CP", "space_group": "Cmcm", "property": "orbital make-up of the electronic states", "method": {"name": "r²SCAN, with Löwdin's projections of the states", "program": "our DFT code", "known_error": "In our tests on 61 crystals, our DFT code and VASP agreed within 0.05 eV on a centre and 1 point on a share nine times in ten, but another choice of orbitals often changes a share by 10 to 60% of itself, and typically moves a centre by 0.1 eV, or by 0.3 for an early metal's d and 0.7 for a metal's p."}, "notes": ["Our DFT code projects the states on free atoms' orbitals, made orthogonal by Löwdin's method, and our own script averages over energy, so counts and shares are approximate.", "A shell's centre is the mean energy of the middle 80% of its filled states, over all its element's atoms, and its marks are the means around their 10% and 90% points. Its count includes its share of the bonds, so a formally empty shell has one too.", "r²SCAN puts Gd's filled 4f states about 3 eV too high, and its empty ones too low.", "Energies are from the Fermi level, and states are counted down to −12 eV, or −17 for Gd 5d, C 2p and P 3p. A shell may have gaps between its marks, so its centre is a mean and needn't be a level. Weight in a distant band can pull a mark far out, and the centre too.", "Densities of states are of both spins, and are converged to about 5%, except beside narrow peaks and in dips. Those at the Fermi level are averaged over about 0.1 eV, so beside a steep edge they take in its tail.", "The rest of the states lies in shells that aren't named, such as most elements' outer s, or in no orbital, as between the atoms. Most metals' empty p shells aren't projected on, so their neighbours' counts and shares take in part of that weight.", "The d shell of Gd is wide enough to take in part of the neighbours' states, so its weight in the filled states and at the Fermi level can be too high.", "These states are calculated without spin–orbit coupling, which would split Gd 4f and Os 5d.", "The remaining notes are on the crystal's structure and ground state.", "r²SCAN can choose the wrong magnetic order in a metal."], "structure": {"cell": {"a": 3.844, "b": 11.034, "c": 7.037}, "sites": [["Gd", "4c", 0, 0.4552, 0.25], ["Os", "8f", 0, 0.1667, 0.0532], ["C", "4a", 0, 0, 0], ["P", "4c", 0, 0.7303, 0.25]], "relaxed_in": "r²SCAN", "starting_structure": "a calculated one from the Open Quantum Materials Database"}, "values": {"filled_shells": {"Gd 5d": {"electrons_per_atom": 2.2, "centre_eV": null, "lower_mark_eV": null, "upper_mark_eV": -0.7}, "Gd 4f": {"electrons_per_atom": 7.1, "centre_eV": -5.21, "lower_mark_eV": -5.4, "upper_mark_eV": -5.0}, "Os 5d": {"electrons_per_atom": 6.7, "centre_eV": -3.6, "lower_mark_eV": -6.6, "upper_mark_eV": -0.8}, "C 2p": {"electrons_per_atom": 3.1, "centre_eV": -5.01, "lower_mark_eV": -6.7, "upper_mark_eV": -2.4}, "P 3p": {"electrons_per_atom": 3.4, "centre_eV": -5.86, "lower_mark_eV": -7.8, "upper_mark_eV": -2.4}}, "states_at_the_fermi_level_per_eV_per_atom": 0.32, "mean_states_per_eV_per_atom_in_ranges_from_the_fermi_level": {"−1.5 to 0 eV": 0.53, "−0.3 to 0 eV": 0.37, "0 to 0.3 eV": 0.26, "0 to 1.5 eV": 0.48}, "shares_at_the_fermi_level_percent": {"Os 5d": 64, "Gd 5d": 14, "C 2p": 6, "P 3p": 5, "Gd 4f": 3, "the rest": 8}, "states_at_the_fermi_level_per_eV_per_atom_of_its_element": {"Gd 5d": 0.22, "Gd 4f": 0.046, "Os 5d": 0.51, "C 2p": 0.099, "P 3p": 0.082}}, "ground_state": {"method": "r²SCAN", "program": "our DFT code", "energy_above_hull_meV_per_atom": 152, "magnetic_order": "antiferromagnetic"}, "notes_on_the_results": {"notes": ["Part of Gd 5d lies far down, among the s bands, which pull its lower mark down to −10.7 eV, and can pull its centre too, which comes out at −3.76 eV, so neither is given as a value.", "Within 1.5 eV of the Fermi level the density of states, per eV and atom and averaged over about 0.1 eV, is highest (0.89) at +1.25 eV. Within 1.5 eV of the Fermi level it is lowest (0.25) at +0.25 eV."]}, "run_times": {"this_property": ["Our DFT code, r²SCAN single point with density of states (10 atoms, 500 k-points, 3,240-point k-mesh for the density of states, spin-polarised): 3.3 min on 16 vCPUs (AMD EPYC)."]}}